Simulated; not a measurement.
{"formula": "Ru2FeSn", "space_group": "Fm-3m", "property": "magnetocrystalline anisotropy and orbital moments", "method": {"name": "r²SCAN with spin–orbit coupling, by second variation with a local stand-in for r²SCAN's exchange–correlation kernel in the spins' response", "program": "dft", "known_error": "We haven't tested its orbital moments against measurements."}, "notes": ["Orbital moments are means over a site's atoms, within atomic spheres, in second variation, and positive where parallel to the atom's spin.", "The finest k-mesh has 729 points, with 46 empty bands and a smearing of 0.1 eV.", "The remaining notes are on the crystal's structure and ground state.", "r²SCAN can give a metal moments that are too large, or that the real one lacks, and can choose the wrong order."], "values": {"anisotropy_constant_MJ_per_m3": null, "spin_magnetisation_T": 0.85, "orbital_moments_μB": {"spins along a": {"Ru": 0.008, "Fe": 0.055}}}, "measured": ["Measured: saturation moment per atom 0.825 μB (Heusler, 77 K, in a field of 7 kOe)."], "structure": {"cell": {"a": 6.184}, "sites": [["Ru", "8c", 0.25, 0.25, 0.25], ["Fe", "4a", 0, 0, 0], ["Sn", "4b", 0.5, 0.5, 0.5]], "relaxed_in": "r²SCAN", "starting_structure": "a measured one from the Crystallography Open Database"}, "ground_state": {"method": "r²SCAN", "program": "dft", "energy_above_hull_meV_per_atom": 0, "magnetic_order": "ferromagnetic"}, "notes_on_the_results": {"notes": ["Spin–orbit coupling is added to the collinear state by second variation. In r²SCAN the spin moments within atomic spheres are Ru 0.54, Fe 3.35 μB.", "The crystal and its order are cubic, so to second order in the coupling no direction is favoured. The fourth-order constant that is left isn't calculated. In a metal it is usually some hundredths of a MJ/m³, but can be much more where an atom has a large orbital moment."]}, "run_times": {"this_property": ["r²SCAN single point with force-theorem magnetic anisotropy (4 atoms, 9×9×9 k-mesh, spin-polarised): 16 s on 4 vCPUs (AMD EPYC)."]}}